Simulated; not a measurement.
{"formula": "TiCoRuGe", "space_group": "F-43m", "property": "relaxed structure and formation energy", "method": {"name": "r²SCAN", "program": "dft", "known_error": "On magnetic metals in our tests, it missed measured formation enthalpies by 0.08 eV per atom and volumes by 2% on average. Its competing phases and elements may have used any of our builds. Put on one zero, their energies agreed within 0.13 meV per atom in nine of ten, but about one magnetic run in fifty ended in another state."}, "notes": ["A learned potential took the relaxation's first steps, and DFT finished it. No distortion of lower symmetry was looked for, except any that an order of spins or orbitals brings, so the crystal may be unstable against one.", "The hull is built from a list of measured and predicted phases of these elements, in the same method. Most of those were relaxed by a learned potential and then loosely by DFT, which in a few left the potential's cell as it was.", "In our tests the cohesive energies of 22 transition metals missed by 0.4 eV per atom on average, and a compound carries its elements' errors in proportion.", "The states at the Fermi level are averaged over about 0.1 eV.", "Our list of phases has no other structure of this formula, so none was compared.", "r²SCAN puts the magnetic metals Cr, Fe and Co too low in energy beside many of their compounds, so one that has been made can seem unstable, most of all where that element is among its competing phases. In our tests, the formation energies of CoSb, Co₂P, Zr₂Co, HfCo₂, FeGe, FeSi and Cr₃Si lay about 0.1 to 0.2 eV per atom above measured ones, but those of Pt's alloys with Cr or Fe (CrPt₃, FePt, FePt₃ and Fe₃Pt) lay about as far below.", "r²SCAN can give a metal moments that are too large, or that the real one lacks, and can choose the wrong order."], "structure": {"cell": {"a": 5.949}, "sites": [["Ti", "4a", 0, 0, 0], ["Co", "4c", 0.25, 0.25, 0.25], ["Ru", "4d", 0.75, 0.75, 0.75], ["Ge", "4b", 0.5, 0.5, 0.5]], "relaxed_in": "r²SCAN", "before_relaxation": {"source": "a calculated one from the Open Quantum Materials Database", "space_group": "F-43m", "cell": {"a": 5.963}, "sites": [["Ti", "4a", 0, 0, 0], ["Co", "4c", 0.25, 0.25, 0.25], ["Ru", "4d", 0.75, 0.75, 0.75], ["Ge", "4b", 0.5, 0.5, 0.5]]}}, "values": {"formation_energy_eV_per_atom": -0.548, "energy_above_hull_meV_per_atom": 86, "cohesive_energy_eV_per_atom": 5.44, "band_gap_eV": 0.0, "states_at_fermi_level_per_eV_per_atom": 0.34, "unenhanced_sommerfeld_coefficient_mJ_per_K2_per_mol_of_atoms": 0.81, "density_g_per_cm3": 8.85, "volume_Å3_per_atom": 13.16, "magnetic_order": "antiferromagnetic", "kind_of_order_is_decided_in_this_method": true, "net_moment_μB_per_formula_unit": 0.0, "dimensions_of_bonding": 3, "is_polar": false, "nearest_neighbours_Å": {"Co–Ge": 2.58, "Ti–Co": 2.58, "Ti–Ru": 2.58}, "neighbours": {"Ti": "4 Co at 2.58 Å, 4 Ru at 2.58 Å and 6 Ge at 2.97 Å", "Co": "4 Ge at 2.58 Å, 4 Ti at 2.58 Å and 6 Ru at 2.97 Å", "Ru": "4 Ti at 2.58 Å, 4 Ge at 2.58 Å and 6 Co at 2.97 Å", "Ge": "4 Co at 2.58 Å, 4 Ru at 2.58 Å and 6 Ti at 2.97 Å"}, "lowest_mixture_of_other_formulas": [{"formula": "Co2TiGe", "space_group": "Fm-3m", "share_of_atoms": 0.5, "formation_energy_eV_per_atom": -0.504, "structure_is_from": "the Materials Project"}, {"formula": "Ru2TiGe", "space_group": "Fm-3m", "share_of_atoms": 0.5, "formation_energy_eV_per_atom": -0.764, "structure_is_from": "the Materials Project"}], "energy_above_that_mixture_meV_per_atom": 86}, "notes_on_the_results": {"notes": ["The formation energy is relative to ω-Ti (lower in r²SCAN than its usual form), ferromagnetic fcc Co (lower in r²SCAN than its usual form), hcp Ru and diamond Ge."]}, "run_times": {"relaxation_and_ground_state": ["The learned potential PET-OMat, first guess at the structure, which DFT may not use (4 atoms): 9 s on 4 vCPUs (AMD EPYC).", "r²SCAN single point, 6 runs: from 8 s (4 atoms, 6×6×6 k-mesh, spin-polarised) to 48 s (8 atoms, 810 k-points, spin-polarised) on 4 vCPUs (Intel Xeon), summing to 2.6 min.", "r²SCAN single point, 2 runs (16 atoms, spin-polarised): 15 s (256 k-points, light settings) and 38 s (432 k-points) on 16 vCPUs (Intel Xeon).", "r²SCAN relaxation (4 atoms, 9×9×9 k-mesh, spin-polarised, 4 steps): 18 s on 4 vCPUs (Intel Xeon).", "r²SCAN relaxation, 2 runs (spin-polarised): 16 s (4 atoms, 16×16×16 k-mesh, 4 steps) and 25 s (16 atoms, 200 k-points, 5 steps) on 16 vCPUs (Intel Xeon).", "r²SCAN single point with band energies (8 atoms, 810 k-points, bands at 207 k-points, spin-polarised): 19 s on 16 vCPUs (Intel Xeon).", "Together these used 42 vCPU-minutes."]}}